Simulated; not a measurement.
{"series": "Ions by the loss of H from MoHClₙ, in the gas", "what_changes": "the number of Cl ligands, n", "about": "These values are gathered from the members' own records, and the series may have further members that aren't given here. A pair of members is compared in the methods that have both. The methods disagree on it if two put it in opposite orders, each by more than any stated margin, and it's otherwise too close to tell if one is within that margin. Signs are counted likewise. A percentage is null where the mean size is within the margin. Agreement between methods doesn't show that they're right.", "quantities": [{"quantity": "the threshold at 0 K of dissociative attachment, with the electron on what is lost, in eV", "methods_and_checks": ["A threshold is the least energy that an electron has to bring for the parts at rest, with no barrier or resonance calculated, and a negative one means that the step gives out energy. Single points in PySCF, in a triple-zeta basis with diffuse functions (quadruple zeta for CCSD(T)), on ωB97X-D3(BJ) structures, with a shared spin–orbit shift and, unless the value is vertical, zero-point energy. A member may never have been made. Each ion has the lowest form that any start reached. Other isomers weren't searched for, and may lie lower. Thresholds of attachment aren't checked against measurements."], "members": [{"member": "e⁻ + MoH → Mo + H⁻", "ωB97M-V": 1.6, "PBE0-D3(BJ)": 1.67, "r²SCAN-D4": 1.62, "B2GP-PLYP-D3(BJ)": 1.81, "CCSD(T)": 1.6}, {"member": "e⁻ + MoHCl → MoCl + H⁻", "ωB97M-V": 1.71, "PBE0-D3(BJ)": 1.78, "r²SCAN-D4": 1.76, "B2GP-PLYP-D3(BJ)": 1.89, "CCSD(T)": 1.73}, {"member": "e⁻ + MoHCl2 → MoCl2 + H⁻", "ωB97M-V": 1.71, "PBE0-D3(BJ)": 1.8, "r²SCAN-D4": 1.81, "B2GP-PLYP-D3(BJ)": 1.91, "CCSD(T)": 1.74}, {"member": "e⁻ + MoHCl3 → MoCl3 + H⁻", "ωB97M-V": 1.59, "PBE0-D3(BJ)": 1.73, "r²SCAN-D4": 1.82, "B2GP-PLYP-D3(BJ)": 1.87, "CCSD(T)": 1.68}, {"member": "e⁻ + MoHCl4 → MoCl4 + H⁻", "ωB97M-V": 0.47, "PBE0-D3(BJ)": 0.65, "r²SCAN-D4": 0.69, "B2GP-PLYP-D3(BJ)": 0.78, "CCSD(T)": 0.62}], "agreement": {"margin": 0.05, "all methods": {"on_each_member's_sign": {"agree": 5, "disagree": 0}, "on_each_pair's_order": {"agree": 6, "disagree": 1, "too_close_to_tell": 3}}, "PBE0-D3(BJ) against ωB97M-V": {"on_each_member's_sign": {"agree": 5, "disagree": 0}, "on_each_pair's_order": {"agree": 7, "disagree": 0, "too_close_to_tell": 3}, "mean_difference": 0.11, "mean_absolute_difference_as_percent_of_the_mean_size": 7.8, "mean_absolute_difference_in_changes_between_members_as_percent_of_their_mean_size": 11.2}, "r²SCAN-D4 against ωB97M-V": {"on_each_member's_sign": {"agree": 5, "disagree": 0}, "on_each_pair's_order": {"agree": 6, "disagree": 1, "too_close_to_tell": 3}, "mean_difference": 0.124, "mean_absolute_difference_as_percent_of_the_mean_size": 8.8, "mean_absolute_difference_in_changes_between_members_as_percent_of_their_mean_size": 22.7}, "B2GP-PLYP-D3(BJ) against ωB97M-V": {"on_each_member's_sign": {"agree": 5, "disagree": 0}, "on_each_pair's_order": {"agree": 6, "disagree": 0, "too_close_to_tell": 4}, "mean_difference": 0.236, "mean_absolute_difference_as_percent_of_the_mean_size": 16.7, "mean_absolute_difference_in_changes_between_members_as_percent_of_their_mean_size": 13.1}, "CCSD(T) against ωB97M-V": {"on_each_member's_sign": {"agree": 5, "disagree": 0}, "on_each_pair's_order": {"agree": 7, "disagree": 0, "too_close_to_tell": 3}, "mean_difference": 0.058, "mean_absolute_difference_as_percent_of_the_mean_size": 4.1, "mean_absolute_difference_in_changes_between_members_as_percent_of_their_mean_size": 14.2}}}, {"quantity": "the threshold at 0 K of dissociative ionisation, in eV", "methods_and_checks": ["A threshold is the least energy that an electron has to bring for the parts at rest, with no barrier or resonance calculated, and a negative one means that the step gives out energy. Single points in PySCF, in a triple-zeta basis with diffuse functions (quadruple zeta for CCSD(T)), on ωB97X-D3(BJ) structures, with a shared spin–orbit shift and, unless the value is vertical, zero-point energy. A member may never have been made. Each ion has the lowest form that any start reached. Other isomers weren't searched for, and may lie lower. The check that follows covers only the members that are marked as within it. On 16 measured thresholds of dissociative ionisation (of halomethanes, three hydrides and three carbonyls), ωB97M-V is off by a mean of 0.25 eV (2.1%), which passes the limit of 3% that was set beforehand, as do its trends."], "members": [{"member": "e⁻ + MoH → Mo⁺ + H + 2 e⁻", "ωB97M-V": 9.28, "PBE0-D3(BJ)": 9.45, "r²SCAN-D4": 9.78, "B2GP-PLYP-D3(BJ)": 9.29, "CCSD(T)": 9.41}, {"member": "e⁻ + MoHCl → MoCl⁺ + H + 2 e⁻", "ωB97M-V": 10.47, "PBE0-D3(BJ)": 10.5, "r²SCAN-D4": 10.75, "B2GP-PLYP-D3(BJ)": 10.43, "CCSD(T)": 10.59}, {"member": "e⁻ + MoHCl2 → MoCl2⁺ + H + 2 e⁻", "ωB97M-V": 11.16, "PBE0-D3(BJ)": 11.02, "r²SCAN-D4": 11.01, "B2GP-PLYP-D3(BJ)": 10.97, "CCSD(T)": 11.08}, {"member": "e⁻ + MoHCl3 → MoCl3⁺ + H + 2 e⁻", "ωB97M-V": 11.46, "PBE0-D3(BJ)": 11.29, "r²SCAN-D4": 11.27, "B2GP-PLYP-D3(BJ)": 11.24, "CCSD(T)": 11.38}, {"member": "e⁻ + MoHCl4 → MoCl4⁺ + H + 2 e⁻", "ωB97M-V": 10.21, "PBE0-D3(BJ)": 10.03, "r²SCAN-D4": 9.98, "B2GP-PLYP-D3(BJ)": 9.9, "CCSD(T)": 10.14}], "agreement": {"margin": 0.05, "all methods": {"on_each_member's_sign": {"agree": 5, "disagree": 0}, "on_each_pair's_order": {"agree": 10, "disagree": 0}}, "PBE0-D3(BJ) against ωB97M-V": {"on_each_member's_sign": {"agree": 5, "disagree": 0}, "on_each_pair's_order": {"agree": 10, "disagree": 0}, "mean_difference": -0.058, "mean_absolute_difference_as_percent_of_the_mean_size": 1.3, "mean_absolute_difference_in_changes_between_members_as_percent_of_their_mean_size": 16.9}, "r²SCAN-D4 against ωB97M-V": {"on_each_member's_sign": {"agree": 5, "disagree": 0}, "on_each_pair's_order": {"agree": 10, "disagree": 0}, "mean_difference": 0.042, "mean_absolute_difference_as_percent_of_the_mean_size": 2.6, "mean_absolute_difference_in_changes_between_members_as_percent_of_their_mean_size": 36.3}, "B2GP-PLYP-D3(BJ) against ωB97M-V": {"on_each_member's_sign": {"agree": 5, "disagree": 0}, "on_each_pair's_order": {"agree": 10, "disagree": 0}, "mean_difference": -0.15, "mean_absolute_difference_as_percent_of_the_mean_size": 1.5, "mean_absolute_difference_in_changes_between_members_as_percent_of_their_mean_size": 15.4}, "CCSD(T) against ωB97M-V": {"on_each_member's_sign": {"agree": 5, "disagree": 0}, "on_each_pair's_order": {"agree": 10, "disagree": 0}, "mean_difference": 0.004, "mean_absolute_difference_as_percent_of_the_mean_size": 0.9, "mean_absolute_difference_in_changes_between_members_as_percent_of_their_mean_size": 11.7}}}, {"quantity": "the threshold at 0 K of dissociative attachment, with the electron on what remains, in eV", "methods_and_checks": ["A threshold is the least energy that an electron has to bring for the parts at rest, with no barrier or resonance calculated, and a negative one means that the step gives out energy. Single points in PySCF, in a triple-zeta basis with diffuse functions (quadruple zeta for CCSD(T)), on ωB97X-D3(BJ) structures, with a shared spin–orbit shift and, unless the value is vertical, zero-point energy. A member may never have been made. Each ion has the lowest form that any start reached. Other isomers weren't searched for, and may lie lower. Thresholds of attachment aren't checked against measurements."], "members": [{"member": "e⁻ + MoH → Mo⁻ + H", "ωB97M-V": 1.75, "PBE0-D3(BJ)": 1.91, "r²SCAN-D4": 1.98, "B2GP-PLYP-D3(BJ)": 1.75, "CCSD(T)": 1.62}, {"member": "e⁻ + MoHCl → MoCl⁻ + H", "note": "The quintet of MoCl⁻ lies too close to its septet to be sure of its spin.", "ωB97M-V": 1.35, "PBE0-D3(BJ)": 1.22, "r²SCAN-D4": 1.26, "B2GP-PLYP-D3(BJ)": 1.32, "CCSD(T)": 1.22}, {"member": "e⁻ + MoHCl2 → MoCl2⁻ + H", "ωB97M-V": 0.11, "PBE0-D3(BJ)": 0.0, "r²SCAN-D4": 0.15, "B2GP-PLYP-D3(BJ)": 0.05, "CCSD(T)": 0.01}, {"member": "e⁻ + MoHCl3 → MoCl3⁻ + H", "ωB97M-V": -0.16, "PBE0-D3(BJ)": -0.08, "r²SCAN-D4": 0.19, "B2GP-PLYP-D3(BJ)": -0.02, "CCSD(T)": -0.08}, {"member": "e⁻ + MoHCl4 → MoCl4⁻ + H", "ωB97M-V": -1.69, "PBE0-D3(BJ)": -1.47, "r²SCAN-D4": -1.14, "B2GP-PLYP-D3(BJ)": -1.38, "CCSD(T)": -1.49}], "agreement": {"margin": 0.05, "all methods": {"on_each_member's_sign": {"agree": 3, "disagree": 1, "too_close_to_tell": 1}, "on_each_pair's_order": {"agree": 9, "disagree": 0, "too_close_to_tell": 1}}, "PBE0-D3(BJ) against ωB97M-V": {"on_each_member's_sign": {"agree": 4, "disagree": 0, "too_close_to_tell": 1}, "on_each_pair's_order": {"agree": 10, "disagree": 0}, "mean_difference": 0.044, "mean_absolute_difference_as_percent_of_the_mean_size": 13.8, "mean_absolute_difference_in_changes_between_members_as_percent_of_their_mean_size": 11.6}, "r²SCAN-D4 against ωB97M-V": {"on_each_member's_sign": {"agree": 4, "disagree": 1}, "on_each_pair's_order": {"agree": 9, "disagree": 0, "too_close_to_tell": 1}, "mean_difference": 0.216, "mean_absolute_difference_as_percent_of_the_mean_size": 24.9, "mean_absolute_difference_in_changes_between_members_as_percent_of_their_mean_size": 19.0}, "B2GP-PLYP-D3(BJ) against ωB97M-V": {"on_each_member's_sign": {"agree": 3, "disagree": 0, "too_close_to_tell": 2}, "on_each_pair's_order": {"agree": 10, "disagree": 0}, "mean_difference": 0.072, "mean_absolute_difference_as_percent_of_the_mean_size": 10.7, "mean_absolute_difference_in_changes_between_members_as_percent_of_their_mean_size": 10.8}, "CCSD(T) against ωB97M-V": {"on_each_member's_sign": {"agree": 4, "disagree": 0, "too_close_to_tell": 1}, "on_each_pair's_order": {"agree": 10, "disagree": 0}, "mean_difference": -0.016, "mean_absolute_difference_as_percent_of_the_mean_size": 12.6, "mean_absolute_difference_in_changes_between_members_as_percent_of_their_mean_size": 10.4}}}]}